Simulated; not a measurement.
{"formula": "ZnNi2O3(O2)", "space_group": "C2/m", "property": "phonon spectrum", "method": {"name": "harmonic phonons by finite displacements in r²SCAN+U", "program": "Our DFT code for the forces and phonopy 4.13 for the interpolation, with our own scripts for the force constants and sums", "known_error": "In our tests of r²SCAN, 11 of 136 crystals with a measured structure had an imaginary mode, and in 7 crystals whose lowest mode was at 20i to 73i cm⁻¹, VASP's lay within 9 cm⁻¹ of it."}, "notes": ["The force constants are from frozen waves at 6 distinct wavevectors, on a superlattice that is at least 7 Å across.", "The electrons are smeared by 0.15 eV, which weakens any anomaly that comes from the Fermi surface.", "The zone's boundary is listed only where a wave doubles the cell.", "r²SCAN can invent an imaginary mode in a magnetic metal: in our test it gave a stable ferromagnet (hcp Co) a large one, in two programs.", "The k-points can move a metal's low modes far: in our tests a denser mesh raised one by half in one metal, and made a large imaginary one real in another.", "The spectrum is that of this magnetic state, and weak moments that the real metal lacks could hide an instability.", "The dispersion's lines are in the reciprocal axes of the conventional cell, and run from Γ up to the wave that doubles the primitive cell. A point with * is interpolated, which is least sure for the lowest branches, and can make a real mode imaginary. On a superlattice under 10 Å across, a low mode with * can be off by half or more, as one was in our test of HfVGe.", "A negative frequency is an imaginary one.", "Wavevectors q are in the reciprocal axes of the conventional cell.", "The remaining notes are on the crystal's structure and ground state.", "The crystal's O₂ or O₃ groups have unpaired electrons, which r²SCAN+U spreads into a band. The superoxides of K, Rb and Cs are really insulators (Kováčik et al., 2012, arXiv:1206.1423), and this crystal may well be one too.", "r²SCAN+U can choose the wrong magnetic order, or give one to a crystal that really has none."], "caution": "Some of these results are doubtful; see the notes after them.", "values": {"has_imaginary_modes": true, "most_imaginary_frequency_cm-1": -248, "most_imaginary_at": "q = (1/2, 1/2, 1/2)", "highest_frequency_cm-1": 1171, "optical_frequencies_at_gamma_cm-1": [66, 71, 101, 108, 124, 132, 140, 144, 147, 174, 178, 190, 193, 210, 217, 223, 243, 244, 252, 252, 272, 281, 299, 299, 307, 351, 367, 396, 403, 441, 443, 499, 516, 519, 520, 533, 538, 549, 555, 562, 577, 622, 628, 1170, 1171], "frequencies_at_zone_boundary_cm-1": {"q = (1/2, 1/2, 1/2)": [-248, -246, -42, 22, 75, 79, 115, 119, 132, 135, 150, 156, 161, 166, 184, 199, 215, 218, 223, 225, 244, 253, 262, 265, 275, 281, 317, 317, 335, 336, 341, 342, 378, 379, 414, 415, 434, 436, 484, 484, 512, 512, 523, 524, 620, 621, 1165, 1166], "q = (1/2, 1/2, 0)": [-189, -189, -144, -142, 75, 87, 117, 120, 128, 131, 136, 155, 162, 176, 191, 204, 208, 215, 224, 224, 252, 253, 254, 258, 289, 290, 294, 303, 335, 336, 348, 352, 379, 379, 421, 424, 439, 440, 466, 467, 513, 516, 531, 532, 619, 620, 1165, 1166], "q = (0, 0, 1/2)": [15, 27, 57, 61, 83, 89, 113, 114, 117, 128, 161, 163, 171, 176, 189, 192, 203, 208, 242, 243, 244, 244, 258, 262, 282, 287, 310, 318, 354, 365, 400, 409, 432, 442, 495, 506, 519, 526, 533, 549, 553, 555, 558, 576, 624, 627, 1171, 1171], "q = (1, 0, 0)": [30, 34, 62, 94, 99, 111, 114, 122, 124, 132, 135, 155, 166, 176, 189, 194, 211, 214, 216, 244, 245, 246, 258, 268, 276, 295, 302, 312, 369, 377, 385, 397, 424, 450, 506, 511, 515, 519, 533, 540, 549, 555, 559, 577, 622, 629, 1170, 1171], "q = (1, 0, 1/2)": [61, 66, 69, 75, 91, 100, 111, 111, 120, 135, 159, 160, 161, 174, 176, 201, 203, 210, 238, 244, 245, 245, 252, 266, 272, 282, 319, 319, 368, 376, 387, 390, 429, 446, 502, 504, 519, 520, 533, 549, 551, 555, 557, 576, 624, 627, 1170, 1170]}, "dispersion_cm-1": {"(ζ, 0, 0)": {"ζ = 0": [0, 0, 0, 66, 71, 101, 108, 124, 132, 140, 144, 147, 174, 178, 190, 193, 210, 217, 223, 243, 244, 252, 252, 272, 281, 299, 299, 307, 351, 367, 396, 403, 441, 443, 499, 516, 519, 520, 533, 538, 549, 555, 562, 577, 622, 628, 1171, 1171], "ζ = 1/2*": [15, 24, 66, 71, 91, 100, 110, 112, 123, 141, 143, 157, 170, 176, 188, 195, 210, 211, 225, 244, 245, 248, 254, 274, 276, 294, 303, 309, 360, 371, 390, 402, 433, 447, 503, 513, 517, 521, 533, 539, 549, 555, 561, 577, 622, 629, 1170, 1171], "ζ = 1": [30, 34, 62, 94, 99, 111, 114, 122, 124, 132, 135, 155, 166, 176, 189, 194, 211, 214, 216, 244, 245, 246, 258, 268, 276, 295, 302, 312, 369, 377, 385, 397, 424, 450, 506, 511, 515, 519, 533, 540, 549, 555, 559, 577, 622, 629, 1170, 1171]}, "(0, ζ, 0)": {"ζ = 0": [0, 0, 0, 66, 71, 101, 108, 124, 132, 140, 144, 147, 174, 178, 190, 193, 210, 217, 223, 243, 244, 252, 252, 272, 281, 299, 299, 307, 351, 367, 396, 403, 441, 443, 499, 516, 519, 520, 533, 538, 549, 555, 562, 577, 622, 628, 1171, 1171], "ζ = 1/2*": [-190, -188, -144, -140, 88, 90, 116, 120, 126, 131, 134, 135, 171, 185, 194, 206, 206, 211, 224, 226, 245, 250, 257, 262, 288, 290, 298, 300, 335, 336, 348, 352, 379, 379, 421, 424, 439, 440, 466, 466, 513, 516, 531, 532, 619, 620, 1165, 1166], "ζ = 1": [30, 34, 62, 94, 99, 111, 114, 122, 124, 132, 135, 155, 166, 176, 189, 194, 211, 214, 216, 244, 245, 246, 258, 268, 276, 295, 302, 312, 369, 377, 385, 397, 424, 450, 506, 511, 515, 519, 533, 540, 549, 555, 559, 577, 622, 629, 1170, 1171]}, "(0, 0, ζ)": {"ζ = 0": [0, 0, 0, 66, 71, 101, 108, 124, 132, 140, 144, 147, 174, 178, 190, 193, 210, 217, 223, 243, 244, 252, 252, 272, 281, 299, 299, 307, 351, 367, 396, 403, 441, 443, 499, 516, 519, 520, 533, 538, 549, 555, 562, 577, 622, 628, 1171, 1171], "ζ = 1/4*": [8, 30, 32, 58, 85, 90, 113, 118, 127, 129, 151, 158, 175, 181, 181, 199, 205, 210, 233, 243, 244, 249, 254, 267, 280, 291, 306, 313, 352, 367, 397, 411, 426, 451, 494, 511, 518, 525, 533, 545, 549, 555, 561, 576, 623, 628, 1171, 1171], "ζ = 1/2": [15, 27, 57, 61, 83, 89, 113, 114, 117, 128, 161, 163, 171, 176, 189, 192, 203, 208, 242, 243, 244, 244, 258, 262, 282, 287, 310, 318, 354, 365, 400, 409, 432, 442, 495, 506, 519, 526, 533, 549, 553, 555, 558, 576, 624, 627, 1171, 1171]}}, "density_of_states": {"bin_width_cm-1": 100, "percent_of_modes": [7, 20, 24, 13, 10, 13, 4, 0, 0, 0, 0, 4], "percent_imaginary": 4.8}, "mean_frequency_cm-1": null, "zero_point_energy_meV_per_atom": null, "vibrational_entropy_J_per_K_mol_atoms": null, "isochoric_heat_capacity_J_per_K_mol_atoms": null}, "structure": {"cell": {"a": 10.781, "b": 3.811, "c": 10.431, "beta": 105.19}, "sites": [["Zn", "4i", 0.0955, 0, 0.2144], ["Ni", "4i", 0.2573, 0, 0.6006], ["Ni", "4i", 0.2656, 0, 0.9083], ["O", "4i", 0.0902, 0, 0.6461], ["O", "4i", 0.0938, 0, 0.7738], ["O", "4i", 0.1991, 0, 0.0634], ["O", "4i", 0.212, 0, 0.4089], ["O", "4i", 0.3659, 0, 0.7822]], "relaxed_in": "r²SCAN+U (U = 2.4 eV on Ni)", "starting_structure": "a calculated one from the Alexandria database"}, "ground_state": {"method": "r²SCAN+U", "program": "our DFT code", "energy_above_hull_meV_per_atom": 217, "magnetic_order": "antiferromagnetic", "kind_of_order_is_decided_in_this_method": false}, "notes_on_the_results": {"notes": ["The imaginary modes weren't calculated again with more k-points, although too few can make one where the bands are steep.", "There are imaginary modes at 2 of the 6 wavevectors that were calculated. The lowest calculated mode is 248i cm⁻¹ at q = (1/2, 1/2, 1/2). It has 65% of its kinetic energy on O and 34% on Ni. O moves furthest. So the crystal, as calculated, would distort at 0 K, unless zero-point motion prevents it. Heat can make such a structure stable, which harmonic phonons can't show.", "The sums over the modes don't count as values, since they need every mode to be real. With every imaginary mode, which is 4.8% of all, taken as a real one of the same size, the sums over the zone give a mean frequency of 334 cm⁻¹, a zero-point energy of 62.1 meV per atom, and at 298 K an entropy of 22.3 and a heat capacity of 19.8 J/(K·mol of atoms). The lowest gap in the spectrum runs from 577 to 618 cm⁻¹.", "It's calculated as a metal, without LO–TO splitting, so if the real crystal has a gap, the top of each band of modes may be too low.", "The forces are those of its calculated antiferromagnetic order at 0 K.", "The remaining notes are on the crystal's structure and ground state.", "The magnetic order is undecided, since the lowest states are too close to rank with confidence."]}, "run_times": {"this_property": ["Our DFT code, r²SCAN+U single point, 129 runs (spin-polarised): from 39 s (32 atoms, 120 k-points) to 5.3 min (64 atoms, 60 k-points) on 16 vCPUs (AMD EPYC), summing to 4.6 h.", "phonopy, phonon spectrum and thermal properties from given force constants (16 atoms): 2 s on 4 vCPUs (AMD EPYC).", "phonopy, phonon density of states from given force constants (16 atoms): 2 s on 4 vCPUs (AMD EPYC).", "phonopy, phonon dispersion from given force constants (16 atoms): 2 s on 4 vCPUs (AMD EPYC).", "Together these used 74 vCPU-hours."]}}